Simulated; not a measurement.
{"conductor": "RuAl (CsCl type)", "boundary": "Σ3 (22-1)/(001)[1-10] asymmetric tilt boundary", "disorientation_deg": 60.0, "series": ["The resistance of grain boundaries in RuAl (CsCl type): the misorientation of the (111) twin, on other planes through [1-10]", "The resistance of the Σ3 (22-1)/(001)[1-10] asymmetric tilt boundary in cubic conductors"], "method": "Landauer transmission at zero bias between two semi-infinite perfect crystals, from plane-wave PAW DFT in our DFT code, in r²SCAN, PBEsol and LAK (the meta-GGA of Lebeda, Aschebrock and Kümmel), all on one structure. The junction's potential comes from a slab of 101 atoms, with about 15 Å or more of each crystal, k-points that span 38 Å or more, a Gaussian smearing of 0.1 eV and no search for lower electronic states. The program then solved that slab again with Fermi–Dirac occupations at 300 K, on k-points that it chose for an error of 1% in the resistance (465 inequivalent ones in r²SCAN, where the table of runs counts the first run's). Each crystal's potential comes from a bulk run of its own. The plane waves fade out smoothly around 450 eV in r²SCAN, 360 eV in PBEsol and 570 eV in LAK. The conductance per area, G, is averaged over the electrons' energies at 300 K, with the atoms at rest, and is summed over 371 inequivalent k-points in r²SCAN, which the program refined. With G₁ and G₂ the perfect crystals' ballistic conductances, the specific resistance is 1/G − (1/G₁ + 1/G₂)/2, a formula that takes the arriving electrons' directions to be randomised. 1 fΩ m² is 10⁻¹⁵ Ω m².", "structure_found_by": "The clean boundary is flat, ordered and at 0 K. 695 trials on interatomic potentials, ranked by the learned potential PET-MAD, proposed its forms, at the crystal's own composition. r²SCAN relaxed the best in a periodic bicrystal, whose boundaries are about 14 Å apart, and this is the lowest that ended soundly, or the simplest that ties with it. It was then set between two perfect crystals at r²SCAN's lattice, which were held at the offset of that bicrystal's grains, and r²SCAN relaxed the 21 Å between them again, in a slab with about 7 Å or more of each.", "tests": "On 15 ordered grain boundaries in 11 conductors, 25 Å of each crystal in the slab changed the resistance by at most 0.5%. Relaxing a region about 10 Å thicker around each of those boundaries changed its resistance by at most 2%. As a second code, SIESTA with TBtrans repeated 200 of our smaller ordered boundaries in PBEsol, on the same structures and by the same formula. Of those, 95 had a guest, and 183 were drawn at random. It gave no result on 2 more. Our DFT code's whole resistance differed from SIESTA's by a median 1.3%, and by at most 20%.", "lab_check": "We found no usable measurement of the resistance of a boundary or fault in such a compound. On elemental metals' clean boundaries this method missed its lab check, as in earlier studies, since real polycrystals resisted up to several times as much.", "results": {"r²SCAN": {"specific_resistance_fOhm_m2": 1.75, "conductance_per_fOhm_m2": 0.3987, "perfect_crystal's_ballistic_conductance_per_fOhm_m2": {"lower grain": 1.38, "upper grain": 1.26}, "percent_of_channels_reflected": {"lower grain": 71.1, "upper grain": 68.5}, "percent_that_must_reflect_for_want_of_a_channel_at_the_same_wavevector_of_this_cell": {"lower grain": 16.0, "upper grain": 9.0}, "program's_estimate_of_the_k_sum's_error_in_the_conductance_percent": 0.7}, "PBEsol": {"specific_resistance_fOhm_m2": 1.62, "conductance_per_fOhm_m2": 0.4211, "perfect_crystal's_ballistic_conductance_per_fOhm_m2": {"lower grain": 1.38, "upper grain": 1.27}, "percent_of_channels_reflected": {"lower grain": 69.5, "upper grain": 66.9}, "percent_that_must_reflect_for_want_of_a_channel_at_the_same_wavevector_of_this_cell": {"lower grain": 16.0, "upper grain": 9.0}, "program's_estimate_of_the_k_sum's_error_in_the_conductance_percent": 0.7}, "LAK": {"specific_resistance_fOhm_m2": 1.91, "conductance_per_fOhm_m2": 0.3743, "perfect_crystal's_ballistic_conductance_per_fOhm_m2": {"lower grain": 1.38, "upper grain": 1.25}, "percent_of_channels_reflected": {"lower grain": 72.8, "upper grain": 70.2}, "percent_that_must_reflect_for_want_of_a_channel_at_the_same_wavevector_of_this_cell": {"lower grain": 16.0, "upper grain": 8.0}, "program's_estimate_of_the_k_sum's_error_in_the_conductance_percent": 0.7}}, "range_across_methods_as_percent_of_their_mean": 16.5, "resistivity_that_one_such_boundary_across_a_line_every_10_nm_would_add_uOhm_cm": {"r²SCAN": 17.5, "PBEsol": 16.2, "LAK": 19.1}, "copper_calculated_likewise": {"boundary": "Σ5 (210)[001] symmetric tilt boundary", "specific_resistance_fOhm_m2": {"r²SCAN": 0.142, "PBEsol": 0.14, "LAK": 0.146}, "this_boundary's_over_that": {"r²SCAN": 12, "PBEsol": 12, "LAK": 13}}, "the_boundary": {"about": "In r²SCAN, for the clean boundary in the periodic bicrystal. A bond joins unlike atoms within 3.23 Å. An atom is disturbed if its neighbours lie, as a root mean square, over a tenth of the shortest bond from their places in either grain.", "lattice_constants_A": [2.983, 2.983, 2.983], "energy_J_m2": 1.312, "excess_volume_A3_per_A2": 0.32, "repeat's_area_A2": 26.7, "the_boundary's_plane_is": "no mirror or glide plane", "disturbed_atoms_per_nm2": 37.5, "net_bonds_missing_per_nm2": 15.0, "shortest_distances_A": {"bicrystal": {"Al–Al": 2.72, "Al–Ru": 2.47, "Ru–Ru": 2.33}, "bulk": {"Al–Al": 2.98, "Al–Ru": 2.58, "Ru–Ru": 2.98}}}, "its_electrons": {"method": "r²SCAN", "percent_reflected_at_0.15_eV_below_the_Fermi_level_at_it_and_0.15_eV_above": [69, 70, 70], "least_and_most_Bader_charge_e": {"between_the_crystals": {"Al": [1.92, 2.13], "Ru": [-2.43, -1.27]}, "in_the_lower_crystal": {"Ru": -2.13, "Al": 2.12}}}, "structure": {"repeat_in_the_plane_A": [[4.2186, 0.0, 0.0], [-2.1093, 6.328, 0.0]], "lower_crystal": {"fills_the_heights_below_A": 2.709, "vectors_A": [[4.2186, 0.0, 0.0], [2.1093, 6.328, 0.0], [0.0, 2.8124, 0.9943]], "atoms_A": [["Ru", 3.164, 5.273, 4.449], ["Al", 3.164, 3.164, 5.94]]}, "atoms_between_A": [["Al", 1.055, 1.058, 2.953], ["Ru", 3.164, 2.459, 3.458], ["Al", 1.055, 3.865, 3.948], ["Ru", -1.055, 5.273, 4.448], ["Al", 3.164, 0.347, 4.949], ["Ru", 1.055, 1.754, 5.44], ["Al", -1.055, 3.162, 5.945], ["Ru", 1.055, 4.563, 6.43], ["Al", -1.055, 5.972, 6.942], ["Ru", 3.164, 1.051, 7.425], ["Al", 1.055, 2.46, 7.937], ["Ru", -1.055, 3.863, 8.424], ["Al", 1.055, 5.263, 8.906], ["Ru", 1.055, 0.359, 9.44], ["Al", 3.164, 1.755, 9.893], ["Ru", 1.055, 3.152, 10.448], ["Al", -1.055, 4.619, 10.867], ["Ru", 1.055, 5.983, 11.434], ["Al", 1.055, 1.016, 11.948], ["Ru", 3.164, 2.519, 12.433], ["Al", 1.055, 3.887, 12.839], ["Ru", -1.055, 5.218, 13.557], ["Ru", 3.164, 0.662, 13.835], ["Al", 3.164, 3.013, 15.141], ["Al", 1.055, 0.85, 15.277], ["Al", 1.055, 4.942, 15.344], ["Ru", 3.164, 0.861, 16.635], ["Ru", -1.055, 5.021, 16.681], ["Ru", 1.055, 2.91, 16.738], ["Al", 1.055, 0.789, 18.192], ["Al", 1.055, 5.067, 18.196], ["Al", 3.164, 2.939, 18.21], ["Ru", 3.164, 0.828, 19.685], ["Ru", -1.055, 5.038, 19.688], ["Ru", 1.055, 2.93, 19.694], ["Al", 1.055, 5.044, 21.172], ["Al", 3.164, 2.931, 21.179], ["Al", 1.055, 0.822, 21.173], ["Ru", 3.164, 0.822, 22.67], ["Ru", -1.055, 5.044, 22.668], ["Ru", 1.055, 2.933, 22.666]], "upper_crystal": {"fills_the_heights_above_A": 23.413, "vectors_A": [[-2.1093, -2.1093, 0.0], [2.1093, -2.1093, 0.0], [0.0, 0.0, 2.983]], "atoms_A": [["Ru", 3.164, 0.824, 19.685], ["Al", 3.164, -1.285, 21.176]]}}, "run_times": ["r²SCAN relaxation between two leads, in our DFT code (70 atoms): 8 s on one H200.", "r²SCAN transmission in our DFT code (101 atoms): 233 s on one H200.", "PBEsol transmission in our DFT code (101 atoms): 133 s on one H200.", "LAK transmission in our DFT code (101 atoms): 260 s on one H200."]}